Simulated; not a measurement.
{"title": "Selective deposition: the packing of a layer of Hacac [acetylacetone (enol)] on bare Cu(111)", "series": [{"series": "Selective deposition: a layer of Hacac [acetylacetone (enol)] on each surface", "what_changes": "the surface"}, {"series": "Selective deposition: a layer of each inhibitor on bare Cu(111)", "what_changes": "the inhibitor"}], "layer": "a layer of C₅H₇O₂ from Hacac, held by O–Cu bonds", "equation": "Hacac → C₅H₇O₂* + ½ H₂", "notation": "A star marks what is bound to the surface.", "method": {"slab": "The slab was cut from the bulk crystal, with 4 atomic layers. The lowest 2 are held at the bulk's places. Its pattern was then repeated in a wider cell. For this record DFT relaxed all but the 54 held atoms of the slab's 108 (Cu₁₀₈), in a periodic cell of 13.08 by 13.08 Å at 120° (1.48 nm²) that is 25 Å high.", "dft": "Plane-wave PAW DFT, with a cutoff of 540 eV (around which the plane waves fade out), a 2×2 mesh of k-points shifted from Γ by 0.5 and 0.5 of a step, Gaussian smearing of 0.2 eV and a dipole correction. Each gas is one molecule in a box, at the same cutoff. Structures were converged on r²SCAN+rVV10's own forces, nearly always to 0.04 eV/Å, and to 0.1 unless a doubt says otherwise, by our optimiser, in which a learned potential only chooses the next point. Each energy is then a single point with a search for lower electronic states, magnetic ones included. The values in optB88-vdW, rev-vdW-DF2 and RPBE are such single points on r²SCAN+rVV10's structures, and not those methods' own minima or saddles. RPBE has no dispersion term, so can put a state that dispersion binds, as it does a large adsorbed molecule, far too high.", "form": "Its form is the product of a first reaction on the clean face: scission of its O–H bond. Our rule on r²SCAN+rVV10's rates picked it as the likeliest to last, of the forms that were calculated. The hydrogen that it leaves on the face is taken to go as H₂, with no barrier calculated. The fragment may well go on to lose more, which this layer leaves out.", "search": "Molecules were added one at a time, from 501 starts in all, which the potential PET-MAD (PET-MAD-S 1.6, learned from r²SCAN without spin), with D3(BJ) added, relaxed and ranked. The molecules could change their sites, and evenly spaced starts were tried too. The best were also annealed from 450 K with a second learned potential. At each listed coverage DFT took a few steps from the best few of each search, and relaxed the lowest. A lower packing may exist."}, "known_errors": ["This method's transition states missed our check against measurements: r²SCAN+rVV10 put 18 of 19, mostly of small molecules on silicon and metals, lower against the gas than experiments do, and was off by 0.38 eV on average (76% of their mean size, or 3.7 decades in a rate at 250 °C), and rev-vdW-DF2 by 0.30 eV (59%). A second check judged r²SCAN+rVV10's mean errors by pass marks that we fixed beforehand. Its measurements are mostly of small molecules, and its desorptions mostly of weakly bound ones, near 200 K. The 55 free-energy barriers to desorption from metals were 22% off, mostly too high, which passes, but is no better than guessing one value for all (rev-vdW-DF2 was 30% off, mostly too low, and misses). Without Au and Ag r²SCAN+rVV10's error is 32%, which would miss. The 31 on bare oxides and graphite were 18% off, which passes (rev-vdW-DF2 was 29% off, and misses). The 20 prefactors of desorption were 1.5 decades off, mostly too high, which only just passes, but is no better than guessing one value for all. The 16 free-energy barriers to a first reaction on metals were 26% off, mostly too low, which misses (rev-vdW-DF2 was 26% off, mostly too low, and misses). The 14 free-energy barriers to a layer's decomposition on metals were 51% off, mostly too high, which misses, and is no better than guessing one value for all (rev-vdW-DF2 was 50% off, and misses). The worst was four times too high, in a perfect layer that left its fragments no free site, and 3 more layers gave no value. The 10 chances that a precursor reacts at a collision were 4.2 decades off, too high in 8, which misses, and is no better than guessing one value for all (rev-vdW-DF2 was 4.0 decades off, too high in 8, and misses). About half of those references are our estimates from the dose that saturates a face, whereas the calculation is for its best site. The 12 chances that H₂ or CH₄ reacts at a collision with a metal were 1.6 decades off, too high in 12, which passes (rev-vdW-DF2 was 1.0 decades off, too high in 10, and passes). The 43 full layers' densities were 27% off, which misses. On metals the outcome was right for 42 of 43 molecules that react on heating, and 18 of 27 that leave whole, which misses. Another 5 of its slowest cases hadn't ended. No rate was checked for a precursor of Mo, Ru or Hf, on a native oxide, or for any precursor on a layer.", "Of 30 random early layers that were searched again, twice as hard and from another seed, 28 (nine on conductors) were compared in r²SCAN+rVV10, as the other two had since been given another form. The full layer's count changed in 10 (36%), by one molecule in seven and by two in three, so its density is rough. At the same coverage the mean energy of adding moved by 0.05 eV on average (4% of its mean size), either way. The first molecule's moved by over 0.1 eV in five, and by 0.69 eV (32%) at most.", "Every molecule takes one form, that of the first on the clean face, and counts only if it lies about as close to the face as that. Later reactions, such as further bonds to the face or cross-links, are left out, as are the barriers to adding each molecule. The cell holds a whole number of molecules, so the density comes in steps of 0.67 per nm². A real layer has disorder and gaps that so small a cell can't show.", "Energies are electronic ones, extrapolated to no smearing, with no zero-point, thermal or entropy terms and no spin–orbit coupling. They hold for this slab and coverage, and the slab's size wasn't varied for this case.", "These are calculated steps on ideal slabs, and no forecast of whether or where a film grows, even where the methods agree. A rule that we built on such steps called 22 of 50 published cases of selective deposition rightly (44%), where always saying “no selectivity” gets 25."], "coverages": {"about": "An energy of adding is the equation's, for each molecule that was added since the row before, and is negative where that is favourable. Heights are those of each molecule's top atom above the clean face's four highest heavy atoms. The hidden share and the widest opening (a circle's diameter) are of the molecules' van der Waals spheres, seen from straight above. The spacing is the mean distance to the nearest molecule's foot. Charges are Bader's, for each molecule's largest fragment. All but the energies are r²SCAN+rVV10's.", "in_order": [{"molecules": 0, "per_nm2": 0.0, "dipole_e_Å": 0.01, "work_function_eV": 4.95}, {"molecules": 1, "per_nm2": 0.7, "energy_of_adding_eV": {"r²SCAN+rVV10": -0.77, "rev-vdW-DF2": -0.24, "optB88-vdW": -0.4, "RPBE": 1.12}, "bonds_to_the_face": {"O–Cu": {"for_each_molecule": 6.0, "mean_Å": 2.14}}, "heights_Å": [4.6], "spacing_Å": 13.1, "hidden_share": 0.21, "widest_opening_Å": 9.5, "charge_e": -0.73, "dipole_e_Å": 0.82, "work_function_eV": 3.96}, {"molecules": 2, "per_nm2": 1.3, "bonds_to_the_face": {"O–Cu": {"for_each_molecule": 5.0, "mean_Å": 2.13}}, "heights_Å": [4.4, 4.6], "spacing_Å": 3.1, "hidden_share": 0.42, "widest_opening_Å": 5.7, "charge_e": -0.74, "dipole_e_Å": 1.19, "work_function_eV": 3.51}, {"molecules": 3, "per_nm2": 2.0, "bonds_to_the_face": {"O–Cu": {"for_each_molecule": 4.3, "mean_Å": 2.13}}, "heights_Å": [4.4, 4.5, 4.6], "spacing_Å": 3.5, "hidden_share": 0.65, "widest_opening_Å": 4.9, "charge_e": -0.76, "dipole_e_Å": 1.43, "work_function_eV": 3.22}, {"molecules": 4, "per_nm2": 2.7, "is": "the full layer", "bonds_to_the_face": {"O–Cu": {"for_each_molecule": 3.8, "mean_Å": 2.13}}, "heights_Å": [4.4, 4.4, 4.4, 4.7], "spacing_Å": 3.9, "hidden_share": 0.86, "widest_opening_Å": 1.4, "charge_e": -0.77, "dipole_e_Å": 1.56, "work_function_eV": 3.06}, {"molecules": 5, "per_nm2": 3.4, "is": "one more than the full layer", "bonds_to_the_face": {"O–Cu": {"for_each_molecule": 3.8, "mean_Å": 2.13}}, "heights_Å": [4.6, 4.6, 4.7, 5.1, 5.1], "spacing_Å": 3.7, "hidden_share": 0.95, "widest_opening_Å": 1.2, "charge_e": -0.77, "dipole_e_Å": 1.83, "work_function_eV": 2.74}]}, "full_layer": {"criterion": "By our own criterion the layer is full once further molecules would each gain over 0.5 eV less than the first, on average. That is the least limit that we use.", "molecules": 4, "per_nm2": 2.7, "count_by_each_method_among_the_listed_coverages": {"r²SCAN+rVV10": 4, "rev-vdW-DF2": 4, "optB88-vdW": 5, "RPBE": 4}}, "values": [{"quantity": "the energy of adding the first molecule", "eV": {"r²SCAN+rVV10": -0.77, "rev-vdW-DF2": -0.24, "optB88-vdW": -0.4, "RPBE": 1.12}, "agreement": "The slab's 3 methods with dispersion agree on the sign, and span 0.53 eV, or 69% of r²SCAN+rVV10's value. RPBE, without dispersion, has the opposite sign to r²SCAN+rVV10."}, {"quantity": "the mean energy of adding a molecule, up to the full layer", "eV": {"r²SCAN+rVV10": -0.71, "rev-vdW-DF2": -0.27, "optB88-vdW": -0.5, "RPBE": 1.22}, "agreement": "The slab's 3 methods with dispersion agree on the sign, and span 0.44 eV, or 62% of r²SCAN+rVV10's value. RPBE, without dispersion, has the opposite sign to r²SCAN+rVV10."}], "notes": ["On a 3×3 mesh of k-points, r²SCAN+rVV10 moves the first molecule's energy by +0.00 eV (0%).", "On a 3×3 mesh of k-points, r²SCAN+rVV10 moves the full layer's mean energy by -0.01 eV (1%)."], "structure": {"about": "The full layer as r²SCAN+rVV10 relaxed it, in Å, without the hydrogens on carbon. The vacuum lies along +z.", "cell_in_the_plane": [[13.08, 0.0], [-6.54, 11.33]], "molecules": ["C 7.03 2.99 15.73; C 8.04 3.77 14.95; O 7.91 3.71 13.67; C 9.05 4.50 15.58; C 10.10 5.14 14.92; C 11.15 5.90 15.66; O 10.23 5.11 13.64", "C -3.05 0.15 15.55; C -2.25 1.26 14.95; O -2.74 1.83 13.92; C -1.01 1.60 15.50; C -0.11 2.53 14.96; C 1.23 2.73 15.61; O -0.34 3.21 13.91", "C -2.41 11.41 15.48; C -3.01 10.14 14.96; O -2.40 9.55 14.01; C -4.21 9.67 15.51; C -4.99 8.63 14.99; C -6.30 8.27 15.62; O -4.68 7.97 13.93", "C 3.91 5.53 15.55; C 2.64 6.10 14.99; O 2.13 5.49 13.99; C 2.08 7.25 15.55; C 1.01 7.97 15.01; C 0.53 9.22 15.69; O 0.40 7.67 13.92"], "atoms_of_the_face_that_they_are_bonded_to": "Cu -1.41 5.07 12.11; Cu -1.45 2.44 12.18; Cu 0.74 3.71 12.18; Cu 2.94 4.99 12.20; Cu 7.20 5.05 12.12; Cu 7.19 2.43 12.18; Cu 9.44 3.74 12.11; Cu -3.65 8.82 12.20; Cu -1.46 10.10 12.23; Cu 9.42 1.16 12.20; Cu -3.65 6.30 12.07; Cu 0.74 8.83 12.17; Cu 0.76 6.30 12.23; Cu 7.22 7.54 12.22"}, "run_times": ["search for a layer's packing with the learned potential PET-MAD and D3(BJ), 7 runs (122 to 206 atoms): 324 to 1,492 s each on 32 vCPUs (AMD EPYC, Intel Xeon).", "r²SCAN+rVV10 relaxation, with the learned potential PET-MAD choosing the steps, 3 runs (108 to 150 atoms): 157 to 308 s each on 16 vCPUs (AMD EPYC).", "r²SCAN+rVV10 single point, with a search for lower electronic states, 9 runs (108 to 192 atoms): 971 to 1,710 s each on 16 vCPUs (AMD EPYC).", "anneals by molecular dynamics, and relaxations with a learned potential, and not DFT, 6 runs (122 to 192 atoms): 135 to 244 s each on one shared H100.", "r²SCAN+rVV10 start of a relaxation, with the learned potential PET-MAD choosing the steps, 30 runs (122 to 192 atoms): 165 to 677 s each on 16 vCPUs (AMD EPYC, Intel Xeon).", "r²SCAN+rVV10 relaxation of a molecule in the DFT code, with the learned potential PET-MAD choosing the steps, 2 runs (2 to 15 atoms): 11 to 35 s each on 8 vCPUs (AMD EPYC).", "r²SCAN+rVV10 single point of a molecule in the DFT code, with a search for lower electronic states, 2 runs (2 to 15 atoms): 20 to 32 s each on 8 vCPUs (AMD EPYC).", "search for a layer's weakest molecule with the learned potential PET-MAD and D3(BJ) (164 atoms): 78 s on 16 vCPUs (AMD EPYC).", "rev-vdW-DF2 single point, with a search for lower electronic states, 7 runs (108 to 178 atoms): 419 to 872 s each on 16 vCPUs (AMD EPYC, Intel Xeon).", "optB88-vdW single point, with a search for lower electronic states, 7 runs (108 to 178 atoms): 542 to 832 s each on 16 vCPUs (AMD EPYC, Intel Xeon).", "RPBE single point, with a search for lower electronic states, 7 runs (108 to 178 atoms): 505 to 693 s each on 16 vCPUs (AMD EPYC).", "rev-vdW-DF2 single point of a molecule in the DFT code, with a search for lower electronic states, 2 runs (2 to 15 atoms): 18 to 20 s each on 8 vCPUs (AMD EPYC).", "optB88-vdW single point of a molecule in the DFT code, with a search for lower electronic states, 2 runs (2 to 15 atoms): 16 to 18 s each on 8 vCPUs (AMD EPYC).", "RPBE single point of a molecule in the DFT code, with a search for lower electronic states, 2 runs (2 to 15 atoms): 9 to 12 s each on 8 vCPUs (AMD EPYC).", "r²SCAN+rVV10 single point, with a search for lower electronic states, 3 runs (108 to 164 atoms): 828 to 956 s each on 32 vCPUs (AMD EPYC, Intel Xeon)."]}